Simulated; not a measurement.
{"formula": "Hf3Ru3Ge2Si", "space_group": "P-62m", "property": "band gap", "method": {"name": "HSE06, without phonons or spin–orbit coupling", "program": "dft", "known_error": "In our tests HSE06 closed several narrow gaps, of up to 0.3 eV, and an optical one of 0.75 eV. A zero can also be false where the real crystal has a lower symmetry."}, "values": {"band_gap_eV": 0.0}, "structure": {"cell": {"a": 6.718, "c": 3.661}, "sites": [["Hf", "3f", 0.4093, 0, 0], ["Ru", "3g", 0.7586, 0, 0.5], ["Ge", "2d", "1/3", "2/3", 0.5], ["Si", "1a", 0, 0, 0]], "relaxed_in": "r²SCAN", "starting_structure": "a calculated one from the Open Quantum Materials Database"}, "ground_state": {"method": "r²SCAN", "program": "dft", "energy_above_hull_meV_per_atom": 0, "band_gap_eV": 0.0, "band_gap_with_spin_orbit_eV": 0.0, "magnetic_order": "none"}, "run_times": {"this_property": ["HSE06 single point with band energies (9 atoms, 128 k-points, bands at 8 k-points): 55 s on 16 vCPUs (AMD EPYC)."]}}